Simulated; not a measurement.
{"formula": "SrIr2Al9", "space_group": "P6/mmm", "property": "plasma frequency and Fermi velocity", "method": {"name": "r²SCAN", "program": "The DFT code and BoltzTraP2 26.3.1", "known_error": "In our tests on 28 metals, its plasma frequencies missed the measured ones by 13% in the median and were mostly too high, most of all in the magnets Fe and FeSn, at 1.7 and 2.6 times the measured."}, "notes": ["BoltzTraP2 interpolated the bands from 90 irreducible k-points. The sums over the Fermi surface are at 300 K, without spin–orbit coupling. The plasma frequency is Drude's, unscreened. All electrons are taken to have one mean free path λ, which isn't calculated. Correlations that make electrons heavier are left out."], "structure": {"cell": {"a": 8.126, "c": 4.003}, "sites": [["Sr", "1a", 0, 0, 0], ["Ir", "2c", "1/3", "2/3", 0], ["Al", "3f", 0.5, 0, 0], ["Al", "6m", 0.2117, 0.4234, 0.5]], "relaxed_in": "r²SCAN", "starting_structure": "a calculated one from the Open Quantum Materials Database"}, "values": {"plasma_frequency_eV": 3.39, "rms_fermi_velocity_1e5_m_per_s": 8.38, "resistivity_times_mean_free_path_1e-16_ohm_m2": 37.0, "lowest_plasma_frequency_eV": 3.0, "highest_plasma_frequency_eV": 4.05, "resistivity_times_mean_free_path_along_best_axis_1e-16_ohm_m2": 29.0, "resistivity_times_mean_free_path_along_worst_axis_1e-16_ohm_m2": 42.9}, "ground_state": {"method": "r²SCAN", "program": "dft", "energy_above_hull_meV_per_atom": 0, "magnetic_order": "none"}, "notes_on_the_results": {"notes": ["The plasma frequency is 3.00 eV in the ab plane and 4.05 along c, with a root mean square of 3.39. On their own k-mesh, these sums have 0.12 states per eV and atom at the Fermi level.", "The resistivity times λ is 42.9 × 10⁻¹⁶ Ω m² in the ab plane and 29.0 along c, with a harmonic mean of 37.0."]}, "run_times": {"this_property": ["r²SCAN single point with band energies (12 atoms, 250 k-points, bands at 49 k-points): 14 s on 4 vCPUs (AMD EPYC).", "r²SCAN single point with band energies, 2 runs (12 atoms, 250 k-points): 8 s (bands at 90 k-points) and 12 s (bands at 320 k-points) on 16 vCPUs (AMD EPYC).", "BoltzTraP2, band interpolation and Boltzmann transport, 2 runs (12 atoms, 4 bands): 6 s (90 irreducible k-points) and 7 s (49 irreducible k-points) on 4 vCPUs (AMD EPYC).", "Together these used 7.1 vCPU-minutes."]}}